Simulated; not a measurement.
{"material": "amorphous Si₃₄Sn₇Te₅₉", "family": "selector and phase-change alloys", "design": {"base": "Te", "second": "Si", "second_percent": 34, "third": "Sn", "third_percent": 7, "fourth": null, "fourth_percent": 0}, "nominal_atomic_percent": {"Si": 34.0, "Sn": 7.0, "Te": 59.0}, "method": "One cell of this glass, which learned potentials quenched from the melt and DFT then relaxed. One cell's values scatter about the glass's. The melts were cooled under a load, which was chosen to bring six trial glasses near their measured densities. So fast a quench leaves more disorder than a real glass has, and the composition may really crystallise or unmix. VASP then calculated the cells in r²SCAN+rVV10 at one k-point, without spin. A cell counts as relaxed if no force is over 0.15 eV/Å. A learned potential proposes how the ions follow a strain or a field, and directions in which it slides are pinned. That can leave one cell's modulus a fifth too high. The moduli are Voigt's averages, an upper bound. Neighbours are counted within 0.4 Å of the sum of their covalent radii but not across four-membered rings, and their means are over the atoms. The mean bond length averages each kind of bond's median. The formation energy is from the elements' crystals and molecules, whose runs had their own cutoff and k-meshes, with no correction. The electrons' responses are plain r²SCAN's. The spectrum is of independent electrons on a finer mesh, with the empty bands raised by HSE06's shift. Tauc's line is fitted where α is 100,000 to 400,000 per cm. The index is at 1550 nm, from that spectrum alone. The index leaves out the defects' absorption, below the Tauc gap or under 0.25 eV in r²SCAN. A nearly gapless cell's index can be a fifth from the others'.", "check_against_measurements": {"summary": "Against measurements on chalcogenide films and glasses, this method's mean error, and its root-mean-square error in a change, were: density 3% low and 4% (32 cases, and 1 with no value); Young's modulus 14% low and 20% (32 cases); index 7% high and 11% (18 cases); dielectric constant κ 4% high and 24% (8 cases, and 2 with no value); Tauc gap 22% low and 29% (27 cases). Over amorphous materials of all sorts, they were 1% high and 2% for 50 bond lengths, and 1% high and 13% for 53 coordination numbers. Between like materials the Tauc gap did no better than predicting no change. There were too few cases to judge dielectric constant κ. No formation energy or thermal conductivity was compared.", "properties": {"density": {"bar": "met", "least_change_taken_as_resolved": "10%"}, "Young's modulus": {"bar": "missed, with an error in a change of 20%, against a bar of 13% and 44% for predicting no change", "least_change_taken_as_resolved": "22%"}, "refractive index": {"bar": "missed, with an error in a change of 11%, against a bar of 3.5% and 22% for predicting no change", "least_change_taken_as_resolved": "13%"}, "mean bond length": {"bar": "missed, with an error in a change of 2.7% among films, against a bar of 2% and 22% for predicting no change", "least_change_taken_as_resolved": "4%"}, "mean coordination number": {"bar": "missed, with an error in a change of 13% (15% among films), against a bar of 10% and 69% for predicting no change", "least_change_taken_as_resolved": "17%"}}, "failed": {"Tauc gap, between like materials": "an error in a change of 29%, against a bar of 9% and 24% for predicting no change"}}, "atoms_in_the_cell": {"Si": 34, "Sn": 7, "Te": 59}, "density_g_per_cm3": 4.676, "youngs_modulus_gpa": 25.129, "mean_coordination": 2.78, "mean_bond_length_angstrom": 2.582, "formation_energy_ev_per_atom": -0.002, "static_dielectric_constant": 15.375, "refractive_index": 3.296, "tauc_gap_ev": 1.081, "bulk_modulus_gpa": 18.596, "shear_modulus_gpa": 9.856, "electronic_dielectric_constant": 9.996, "hse06_gap_between_levels_at_gamma_ev": 1.229, "failures": [], "structure_from_the_learned_potential": {"cubic_cell_side_angstrom": 14.87, "positions_angstrom": {"Si": [[9.194, 3.094, 3.822], [5.057, 1.289, 12.787], [12.339, 1.187, 9.646], [7.102, 1.954, 6.904], [14.305, 7.517, 13.623], [12.214, 7.601, 14.785], [6.611, 3.381, 14.813], [4.804, 8.428, 13.914], [9.905, 10.639, 7.559], [13.973, 2.592, 8.83], [2.091, 6.855, 1.423], [10.234, 8.427, 6.979], [3.352, 7.735, 6.936], [1.763, 9.311, 9.303], [8.959, 11.761, 10.434], [4.655, 4.613, 14.49], [10.657, 3.24, 7.216], [2.437, 8.652, 11.468], [8.878, 8.544, 1.221], [11.947, 0.512, 12.794], [10.631, 10.824, 3.704], [5.127, 14.759, 14.657], [1.173, 9.11, 13.427], [2.793, 8.787, 0.232], [1.151, 7.32, 3.529], [4.944, 6.337, 12.922], [12.779, 10.068, 4.462], [8.795, 9.361, 3.52], [9.59, 6.338, 0.729], [1.513, 12.286, 0.548], [0.987, 13.886, 3.845], [4.269, 0.825, 10.641], [14.85, 1.01, 4.691], [8.353, 4.394, 1.134]], "Sn": [[13.57, 3.954, 12.527], [7.335, 13.234, 2.527], [6.781, 8.368, 10.125], [12.982, 3.002, 2.022], [3.114, 3.996, 7.661], [2.044, 13.182, 8.279], [11.0, 8.741, 11.4]], "Te": [[5.942, 1.547, 1.571], [1.377, 2.85, 3.524], [0.736, 3.24, 10.541], [14.424, 13.129, 1.913], [4.566, 10.013, 11.945], [11.075, 2.539, 11.404], [13.741, 7.036, 11.241], [7.399, 14.56, 8.011], [4.887, 2.504, 5.645], [0.147, 5.272, 4.659], [2.517, 14.595, 0.052], [4.023, 14.735, 5.834], [3.205, 10.826, 1.676], [4.017, 5.324, 1.966], [11.727, 6.387, 2.111], [0.412, 11.505, 13.283], [0.138, 11.158, 9.394], [3.244, 14.713, 3.013], [10.224, 12.718, 2.085], [14.411, 9.182, 2.712], [0.555, 1.176, 7.22], [6.443, 12.684, 14.622], [10.068, 13.924, 13.629], [6.415, 9.058, 0.874], [7.229, 6.143, 12.006], [3.039, 6.215, 11.273], [10.706, 6.141, 13.3], [13.457, 12.183, 5.74], [12.505, 4.593, 8.321], [8.311, 3.874, 8.035], [1.407, 11.882, 5.29], [10.953, 9.783, 0.196], [4.932, 3.022, 9.658], [11.331, 11.312, 9.534], [13.221, 14.148, 10.984], [11.082, 4.277, 4.965], [3.267, 8.329, 4.483], [9.737, 7.209, 9.143], [13.708, 1.377, 14.353], [12.63, 8.194, 6.205], [8.461, 0.989, 4.948], [8.289, 10.083, 12.145], [7.279, 4.686, 3.401], [5.141, 13.677, 9.445], [9.961, 2.394, 1.483], [12.524, 0.759, 3.857], [11.01, 0.738, 7.563], [6.807, 10.791, 4.029], [10.276, 12.318, 5.736], [0.484, 5.508, 14.817], [3.876, 9.986, 8.051], [2.142, 14.487, 11.022], [5.185, 6.096, 7.354], [1.106, 7.227, 7.984], [7.575, 11.11, 8.385], [7.319, 2.396, 12.636], [3.154, 2.889, 13.462], [8.546, 7.575, 5.33], [8.784, 14.203, 11.144]]}}, "structure_relaxed_by_dft": {"cubic_cell_side_angstrom": 14.9, "positions_angstrom": {"Si": [[9.116, 3.134, 3.888], [5.128, 1.229, 12.804], [12.345, 1.219, 9.616], [6.977, 2.064, 7.138], [14.349, 7.529, 13.619], [12.241, 7.674, 14.759], [6.642, 3.402, 14.815], [4.834, 8.414, 13.947], [9.942, 10.731, 7.49], [14.0, 2.595, 8.79], [2.058, 6.831, 1.339], [10.238, 8.493, 6.975], [3.354, 7.675, 6.988], [1.785, 9.354, 9.308], [9.009, 11.793, 10.434], [4.684, 4.605, 14.443], [10.635, 3.253, 7.264], [2.479, 8.712, 11.465], [8.868, 8.524, 1.258], [11.973, 0.554, 12.814], [10.672, 10.797, 3.652], [5.193, 14.766, 14.69], [1.181, 9.133, 13.412], [2.785, 8.761, 0.186], [1.13, 7.232, 3.484], [4.982, 6.342, 12.914], [12.796, 10.03, 4.448], [8.781, 9.388, 3.534], [9.604, 6.361, 0.664], [1.556, 12.29, 0.627], [1.014, 13.936, 3.9], [4.319, 0.738, 10.675], [14.853, 1.021, 4.715], [8.36, 4.43, 1.108]], "Sn": [[13.626, 3.954, 12.508], [7.42, 13.33, 2.56], [6.902, 8.414, 10.171], [12.969, 3.025, 2.029], [3.053, 4.0, 7.732], [2.165, 13.199, 8.438], [11.158, 8.896, 11.348]], "Te": [[6.009, 1.566, 1.565], [1.382, 2.834, 3.499], [0.738, 3.19, 10.528], [14.492, 13.218, 1.932], [4.586, 10.061, 12.01], [11.125, 2.583, 11.415], [13.746, 6.935, 11.258], [7.339, 14.596, 8.039], [4.847, 2.685, 5.707], [14.846, 5.214, 4.484], [2.588, 14.596, 0.134], [4.072, 0.033, 5.917], [3.222, 10.746, 1.686], [3.974, 5.281, 1.882], [11.771, 6.371, 2.016], [0.396, 11.521, 13.412], [0.197, 11.218, 9.524], [3.284, 14.825, 3.111], [10.296, 12.748, 2.09], [14.471, 9.163, 2.724], [0.569, 1.184, 7.221], [6.491, 12.681, 14.719], [10.079, 14.005, 13.635], [6.397, 9.05, 0.932], [7.248, 6.087, 11.938], [3.041, 6.261, 11.296], [10.703, 6.263, 13.248], [13.494, 12.134, 5.737], [12.538, 4.601, 8.304], [8.348, 3.916, 8.214], [1.406, 11.91, 5.329], [10.955, 9.838, 0.297], [4.99, 2.927, 9.611], [11.374, 11.411, 9.452], [13.219, 14.217, 10.975], [11.005, 4.322, 5.031], [3.368, 7.868, 4.471], [9.845, 7.294, 9.175], [13.71, 1.394, 14.406], [12.587, 8.106, 6.115], [8.306, 1.084, 5.051], [8.415, 10.09, 12.177], [7.263, 4.777, 3.364], [5.195, 13.563, 9.584], [9.932, 2.413, 1.549], [12.522, 0.778, 3.882], [10.937, 0.737, 7.597], [6.854, 10.903, 4.071], [10.297, 12.37, 5.642], [0.411, 5.479, 14.837], [3.889, 9.954, 7.992], [2.092, 14.598, 11.047], [5.183, 6.036, 7.481], [1.079, 7.267, 8.001], [7.625, 11.16, 8.379], [7.363, 2.375, 12.662], [3.214, 2.845, 13.415], [8.455, 7.671, 5.412], [8.798, 14.229, 11.143]]}}, "run_times": ["melt and quench on a learned NEP in LAMMPS, and an anneal on PET-MAD-S 1.6, 6 runs (100 atoms): 632 to 651 s each on 4 vCPUs (Intel Xeon).", "r²SCAN+rVV10 relaxation in VASP, 6 runs (100 atoms): 840 to 2,911 s each on 16 vCPUs (AMD EPYC).", "r²SCAN response to a field in VASP, 4 runs (100 atoms): 2,096 to 3,834 s each on 16 vCPUs (AMD EPYC, Intel Xeon).", "r²SCAN+rVV10 force constants in VASP, 4 runs (100 atoms): 720 to 1,224 s each on 16 vCPUs (AMD EPYC, Intel Xeon).", "r²SCAN+rVV10 elastic constants in VASP, 6 runs (100 atoms): 1,089 to 2,353 s each on 16 vCPUs (AMD EPYC).", "HSE06 levels in VASP, 4 runs (100 atoms): 158 to 1,251 s each on 16 vCPUs (AMD EPYC).", "r²SCAN optical spectrum in VASP, 4 runs (100 atoms): 663 to 1,163 s each on 16 vCPUs (AMD EPYC)."]}